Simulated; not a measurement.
{"formula": "HgSe", "space_group": "F-43m", "property": "relaxed structure and ground state", "method": {"name": "PBEsol", "program": "dft", "in_general": "The crystal is relaxed with density functional theory in a plane-wave PAW code, using PBEsol, a GGA functional, with spin. DFT starts from a learned potential's guess (PET-MAD or PET-OMat) where that lies near the starting structure, and from the starting structure too where the guess goes far. A few collinear magnetic orders are tried wherever a moment survives, and the relaxation keeps the starting symmetry unless such an order lowers it. All this is at 0 K, for perfectly ordered crystals, without zero-point energy, spin–orbit coupling, a Hubbard U or long-range dispersion forces."}, "values": {"volume_Å3_per_atom": 28.83, "density_g_per_cm3": 8.05, "formation_energy_eV_per_atom": -0.206, "band_gap_eV": 0.0, "magnetic_order": "none"}, "structure": {"cell": {"a": 6.133}, "sites": [["Hg", "4a", 0, 0, 0], ["Se", "4c", 0.25, 0.25, 0.25]], "relaxed_in": "PBEsol", "starting_structure": "a measured one from the Crystallography Open Database", "before_relaxation": {"space_group": "F-43m", "cell": {"a": 6.072}, "sites": [["Hg", "4a", 0, 0, 0], ["Se", "4c", 0.25, 0.25, 0.25]]}}, "measured": ["Measured at an unlisted temperature: a = 6.084 Å (Earley, American Mineralogist 35, 337, 1950; COD 9000047). The relaxed volume is 2.4% larger.", "The calculation began from the structure of COD 1538962 (Inorganic Materials (USSR) 25, 198, 1989)."], "notes_on_the_results": {"notes": ["Relaxed HgSe: space group F-43m, 2 atoms in the primitive cell, 28.83 Å³ per atom, 8.05 g/cm³", "Neighbours: Hg has 4 Se at 2.66 Å [HgSe₄ tetrahedron]. Se has 4 Hg at 2.66 Å.", "Formation energy: −0.206 eV per atom, from solid Hg (space group R-3m) and trigonal Se (space group P3_121).", "Magnetism: no moments. No lower state came from starting with parallel spins.", "Band gap (PBEsol): none, or under 0.05 eV, as the valence and conduction bands touch or nearly do. The density of states at the Fermi level, averaged over about 0.1 eV, is under 0.02 per eV per atom."]}, "run_times": {"this_calculation": ["PBEsol single point, 4 runs (2 atoms): from 2 s (6×6×6 k-mesh, spin-polarised) to 12 s (1,024 k-points, spin-polarised, light settings) on 4 vCPUs (Intel Xeon), summing to 19 s.", "PBEsol relaxation, 2 runs (2 atoms): 17 s (15×15×15 k-mesh, 2 steps) and 25 s (12×12×12 k-mesh, 5 steps) on 4 vCPUs (Intel Xeon).", "PBEsol single point with band energies, 3 runs (2 atoms, 9×9×9 k-mesh): from 2 s (bands at 2 k-points) to 7 s (bands at 413 k-points) on 4 vCPUs (Intel Xeon), summing to 13 s.", "Together these used 4.9 vCPU-minutes."]}}